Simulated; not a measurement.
{"formula": "Ba2CoSi2O7", "space_group": "P-42_1m", "property": "magnetic ground state among collinear orders", "method": {"name": "r²SCAN+U (U = 2.3 eV on Co)", "program": "dft", "known_error": "On oxides and halides with a U in our tests, it told rightly whether a magnet has a net moment or is an antiferromagnet in 158 of 184, missed measured ordered moments by 0.3 μB on average, and gave an order to 10 of 11 that really have none."}, "notes": ["The moments are spins alone, and a site's is that within a sphere whose radius is about 0.4 of its atom's shortest bond.", "A label such as O3 counts that element's sites, in the structure's order.", "In our tests on oxides, the gap in r²SCAN with a U missed measured ones by 0.5 eV on average, and was about as often too wide as too narrow."], "caution": "Some of these results are doubtful; see the notes after them.", "values": {"magnetic_order": "antiferromagnetic", "kind_of_order_is_decided_in_this_method": true, "net_moment_μB_per_formula_unit": 0.0, "site_moments_μB": {"Co": [2.54, -2.54], "O3": [0.03, -0.03]}, "list_of_orders": [{"order": "the ground state's order (spins opposed in none of the Co–Co pairs at 5.42 Å and all at 5.83 Å)", "energy_meV_per_magnetic_atom": -3.0}, {"order": "spins opposed in all of the Co–Co pairs at 5.42 Å and all at 5.83 Å", "energy_meV_per_magnetic_atom": -2.8}, {"order": "spins opposed in none of the Co–Co pairs at 5.42 Å and half at 5.83 Å", "energy_meV_per_magnetic_atom": -1.5}, {"order": "spins opposed in all of the Co–Co pairs at 5.42 Å and half at 5.83 Å", "energy_meV_per_magnetic_atom": -1.5}, {"order": "parallel spins", "energy_meV_per_magnetic_atom": 0}]}, "structure": {"cell": {"a": 8.239, "c": 5.415}, "sites": [["Ba", "4e", 0.1653, 0.6653, 0.4906], ["Co", "2a", 0, 0, 0], ["Si", "4e", 0.3637, 0.8637, 0.042], ["O", "2c", 0, 0.5, 0.8629], ["O", "4e", 0.3602, 0.8602, 0.746], ["O", "8f", 0.0779, 0.1962, 0.8222]], "relaxed_in": "r²SCAN+U (U = 2.3 eV on Co)", "starting_structure": "a measured one from the Crystallography Open Database"}, "ground_state": {"method": "r²SCAN+U", "program": "dft", "energy_above_hull_meV_per_atom": 0}, "notes_on_the_results": {"notes": ["By their coarse meshes of k-points, the list's energies can be several meV off.", "Spins are parallel out to 5.42 Å, and opposed in all of the Co–Co pairs at 5.83 Å and in all at 7.95 Å. The spins form alternating (100) layers, 4.1 Å apart.", "This is the lowest state found from seven collinear starts. The list's distances and energies, per Co, are from rougher runs with fewer k-points, on the structure relaxed from parallel spins. With the full k-points, and relaxed only where that promised a gain, this state lies 3.0 meV per Co below parallel spins. The list leaves out further states, from +0.2 up.", "The electrons with a U may settle in several states, and this is the lowest that a search found in this cell."]}}